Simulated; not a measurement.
{"formula": "Ag2Al2TeS3", "space_group": "C2", "property": "Raman spectrum", "method": {"name": "harmonic modes at Γ, from force constants, Born charges and Raman tensors by perturbation theory in r²SCAN, with Placzek's formula for a powder's areas at 532 nm and 300 K, off resonance", "program": "The DFT code, with our own scripts for the modes, their symmetries and their areas", "known_error": "In our tests on 40 insulators, half of 110 measured Raman lines were met within 1.4%, and nine in ten within 7%; the line of largest area was the one that is measured strongest in 8 of 10 crystals (whose spectra we took from memory), and no efficiency was set against a measured one."}, "notes": ["Strongest means of largest area. Widths aren't calculated, and a narrow line may stand taller.", "Only a few kinds of bond are examined in naming a mode's motion, so it may also stretch others.", "Stability away from Γ wasn't calculated.", "The values leave out spin–orbit coupling.", "The remaining notes are on the crystal's structure and ground state.", "r²SCAN puts Cu's and Ag's filled d levels too high, so such a compound's gap is typically 0.6 to 1.1 eV too narrow, and can close."], "caution": "Some of these results are doubtful; see the notes after them.", "structure": {"cell": {"a": 12.043, "b": 5.796, "c": 6.028, "beta": 117.45}, "sites": [["Ag", "4c", 0.1412, 0, 0.8708], ["Al", "4c", 0.1313, 0.544, 0.3967], ["Te", "2a", 0, 0.3008, 0], ["S", "2b", 0, 0.7446, 0.5], ["S", "4c", 0.2496, 0.2874, 0.6989]], "relaxed_in": "r²SCAN", "starting_structure": "a calculated one from the Open Quantum Materials Database"}, "values": {"lines_allowed_by_symmetry": 21, "strongest_line_cm-1": 262, "strongest_line_percent_of_area": 40, "strongest_line_efficiency_1e-9_per_cm_per_sr": 740, "total_efficiency_1e-9_per_cm_per_sr": 1900, "lines": [{"frequency_cm-1": 29, "symmetry": "B", "area_percent_of_strongest": null, "kinetic_energy_and_motion": "Ag 78%"}, {"frequency_cm-1": 39, "symmetry": "A", "area_percent_of_strongest": null, "kinetic_energy_and_motion": "Ag 79%"}, {"frequency_cm-1": 55, "symmetry": "A", "area_percent_of_strongest": 25, "kinetic_energy_and_motion": "Ag 93%"}, {"frequency_cm-1": 67, "symmetry": "B", "area_percent_of_strongest": 28, "kinetic_energy_and_motion": "Ag 49%, Te 25%, Al 15%"}, {"frequency_cm-1": 97, "symmetry": "B", "area_percent_of_strongest": 4, "kinetic_energy_and_motion": "Ag 43%, S 21%, Al 20%"}, {"frequency_cm-1": 102, "symmetry": "A", "area_percent_of_strongest": 14, "kinetic_energy_and_motion": "Ag 59%, S 17%"}, {"frequency_cm-1": 137, "symmetry": "B", "area_percent_of_strongest": 2, "kinetic_energy_and_motion": "Te 62%, Ag 25%"}, {"frequency_cm-1": 150, "symmetry": "A", "area_percent_of_strongest": 6, "kinetic_energy_and_motion": "Te 42%, Al 24%, S 23%"}, {"frequency_cm-1": 185, "symmetry": "B", "area_percent_of_strongest": 12, "kinetic_energy_and_motion": "S 54%, Al 23%"}, {"frequency_cm-1": 198, "symmetry": "A", "area_percent_of_strongest": 11, "kinetic_energy_and_motion": "S 86%"}, {"frequency_cm-1": 214, "symmetry": "B", "area_percent_of_strongest": 14, "kinetic_energy_and_motion": "S 86%"}, {"frequency_cm-1": 221, "symmetry": "A", "area_percent_of_strongest": 20, "kinetic_energy_and_motion": "S 64%, Al 28%"}, {"frequency_cm-1": 226, "symmetry": "B", "area_percent_of_strongest": 7, "kinetic_energy_and_motion": "S 94%"}, {"frequency_cm-1": 262, "symmetry": "A", "area_percent_of_strongest": 100, "kinetic_energy_and_motion": "S 80%, Al 17%"}, {"frequency_cm-1": 282, "symmetry": "B", "area_percent_of_strongest": 3, "kinetic_energy_and_motion": "Al 55%, S 28%, Te 17%"}, {"frequency_cm-1": 356, "symmetry": "A", "area_percent_of_strongest": 2, "kinetic_energy_and_motion": "Al 78%, S 19%"}, {"frequency_cm-1": 384, "symmetry": "B", "area_percent_of_strongest": "<1", "kinetic_energy_and_motion": "S 70%, Al 29%; stretches Al–S"}, {"frequency_cm-1": 412, "symmetry": "A", "area_percent_of_strongest": 1, "kinetic_energy_and_motion": "Al 73%, S 27%; stretches Al–S"}, {"frequency_cm-1": 416, "symmetry": "B", "area_percent_of_strongest": "<1", "kinetic_energy_and_motion": "Al 69%, S 31%; stretches Al–S"}, {"frequency_cm-1": 426, "symmetry": "A", "area_percent_of_strongest": "<1", "kinetic_energy_and_motion": "S 51%, Al 49%; stretches Al–S"}, {"frequency_cm-1": 431, "symmetry": "B", "area_percent_of_strongest": "<1", "kinetic_energy_and_motion": "S 52%, Al 48%; stretches Al–S"}], "optical_modes_by_where_symmetry_allows_them": {"Raman and infrared": "10A + 11B"}, "mean_electronic_permittivity": 5.89}, "ground_state": {"method": "r²SCAN", "program": "dft", "energy_above_hull_meV_per_atom": 49, "magnetic_order": "none"}, "notes_on_the_results": {"notes": ["Its lines under 50 cm⁻¹ aren't counted among the strongest, in the shares or in the efficiencies. They lie close to the laser's own line, and their areas go nearly as the inverse square of an unsure frequency. As calculated, and in percent of the strongest line above 50 cm⁻¹, those areas are 11 at 29 and 16 at 39 cm⁻¹.", "In the vibration at 262 cm⁻¹, with the largest move of an atom taken as 0.1 Å, the first-order changes of length include +0.03 Å for Al–S (2.27 Å long), −0.07 to −0.02 Å for Ag–S (2.56 to 2.61 Å long, and changing most at 2.61) and +0.05 Å for Al–Te (2.59 Å long).", "For the three strongest lines above 50 cm⁻¹, the sites with at least 15% of the kinetic energy are: S2 (75%) and Al (17%) in the A line at 262 cm⁻¹; Ag (49%), Te (25%) and Al (15%) in the B line at 67 cm⁻¹; Ag (93%) in the A line at 55 cm⁻¹. An element's sites are numbered in the structure's order.", "With a least direct gap of only 2.10 eV in r²SCAN, the Raman strengths are rough, and in our test a gap of 1.2 eV gave ZnO the wrong strongest line. They grow fast as a gap narrows, so any error in the gap shows in them, and a laser of 2.33 eV that is near the real gap, or above it, gives other strengths, by resonance.", "Polar modes are given at their transverse frequencies, with only the Raman area that is scattered within about 15 cm⁻¹ of those. Their longitudinal and oblique waves scatter at other frequencies, up to 475 cm⁻¹, and are left out of the lines, the total and the shares."]}, "run_times": {"this_property": ["r²SCAN DFPT Γ-point phonons, permittivity and Born charges with their ground state (8 atoms, 96 k-points, further k-points of its own for the field's response): 30 s on 16 vCPUs (AMD EPYC).", "r²SCAN DFPT Raman tensors and χ⁽²⁾ with their ground state (8 atoms, 4×4×4 k-mesh, 294-point k-mesh for the density and further k-points of its own for the field's response): 1.9 min on 16 vCPUs (AMD EPYC).", "Together these used 38 vCPU-minutes."]}}